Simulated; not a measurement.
{"what": "The passage of one Ir atom through graphene with a single C vacancy, at 2% biaxial tension.", "series": ["Metals through graphene with a single C vacancy, at 2% biaxial tension (the metal changes)", "Ir through graphene with a single C vacancy, under biaxial tension (the strain changes)"], "method": "Plane-wave PAW DFT in our DFT code, with a smooth cutoff about 570 eV, Gaussian smearing of 0.05 eV, a dipole correction and a search for lower electronic states at each minimum and top. Structures, and every value that names no other method, are from r²SCAN+rVV10 on a shifted 2×2 k-mesh, at its own lattice constant. The values of HSE06+rVV10, rev-vdW-DF2, RPBE are single points at those structures, and not their own minima or saddles. HSE06's rVV10 has our DFT code's own fitted damping. RPBE has no dispersion. Each value under energies includes the change that r²SCAN+rVV10 gave on a shifted 4×4 k-mesh. The periodic cell is neutral, with one guest, and the sheet free-standing, with no substrate, metal film or field. Energies are static, with no zero-point or thermal terms, and with collinear spin and no spin–orbit coupling.", "search": "The learned potential PET-MAD-S 1.6 proposed the structures: it dropped the atom on up to ten spots of each face (or of one, where they're alike) and put it at 16 random places in the sheet, all within 2.3 Å of the defect's middle, and relaxed 13 ways through, of which 1 had its minima relaxed in DFT. The minima and tops given here were then relaxed in r²SCAN+rVV10, with every atom free and the cell fixed, the tops by a climbing elastic band. The atom was also dropped into the widest channel in r²SCAN+rVV10 itself. The path is the lowest over all those hops, which may be joined through copies by symmetry. Hops that looked far lower than the highest weren't climbed. No path was tried on which the atom stays behind in place of one of the sheet's, so a lower route may exist.", "lab_check": "The barriers are unchecked, as we found no measured one for a metal's passage through a known opening. Against related measurements, mostly on supported sheets or bulk crystals, r²SCAN+rVV10 missed two of our marks. Taking a top under the free atom's energy plus 0.3 eV as passable, it gave 4 of 5 reported outcomes (3 of them inferred with DFT's help), but not the only one that was blocked, Au at bilayer silica. For K on graphene it gave a binding 46% (0.46 eV) stronger, and a height just over 7% lower, than those on graphite, against marks of 25% and 7%. It met our marks on 6 bond lengths in graphene's holes (1.2% off on average; 4 are EXAFS fits of N-doped carbon powders) and on adatoms' sites and magnetism (5 of 6 right, but not Co's site).", "known_errors": "The search can miss a lower path or minimum. A second one, with other random starts and twice the effort, moved 5 of 58 random cases' barriers by over 0.1 eV: one down by 0.4 eV (53%), and four up by 8 to 14%. Another learned potential led DFT to a barrier over 0.1 eV lower in 2 of 27 (by 4 to 5%), and to such a deeper minimum in 1 of 28 (by 7% of its binding). Cells about twice as large moved 10 barriers by 0.05 eV on average (1.5% of their mean, but 45% of the smallest), and their binding energies by up to 7%, though the cases that depend most on the k-mesh weren't among them. In 4 cases VASP, on the same structures, differed by up to 0.02 eV in the barrier (at most 8%) and up to 0.13 eV in the binding energy (29% of that one).", "definitions": "A minimum counts if the guest has pulled none of the sheet's atoms from its place and lies within 3.1 Å of the defect's axis, or else only where no other was found. A landing is the lowest such one that an atom dropped from that side relaxed into, which can lie within the sheet, or at which the proposed paths stopped at over 0.5 Å from the middle on that side, if the way from there has the same top. A barrier is the path's top over that landing, so it leaves out the energy to get away again afterwards. The binding energy is the free atom's and the empty sheet's, less that of the deepest minimum that counts, which needn't lie on the path. A height is over the sheet's middle plane, as that lies about the atom. The solid metal is fcc Ir.", "doubts": ["Some of these results are doubtful; see the notes after them."], "empty_sheet": {"cell": "C71", "unstrained_lattice_constant_A": 2.455, "faces_are_alike": true, "widest_straight_channel_radius_to_the_nuclei_A": 1.55, "buckling_A": 0.01, "cell_moment_muB": {"r²SCAN+rVV10": 2.0, "HSE06+rVV10": 2.0, "rev-vdW-DF2": 2.0, "RPBE": 2.0}, "work_function_of_the_upper_face_eV": 4.54, "about": "This is the lowest form that was found from starts near the plain cut. One whose atoms have hopped to other sites could be lower.", "largest_move_as_the_opening_relaxed_A": 0.15}, "free_atom_moment_muB": {"r²SCAN+rVV10": 3.0, "HSE06+rVV10": 3.0, "rev-vdW-DF2": 3.0, "RPBE": 3.0}, "outcome": "In r²SCAN+rVV10 the opening holds the atom 8.5 eV more tightly than the perfect sheet does, so getting away costs more than passing.", "energies": {"barrier_from_above_eV": {"r²SCAN+rVV10": 2.51, "HSE06+rVV10": 2.6, "rev-vdW-DF2": 2.58, "RPBE": 2.91}, "binding_energy_eV": {"r²SCAN+rVV10": 9.84, "HSE06+rVV10": 9.98, "rev-vdW-DF2": 10.05, "RPBE": 8.99}, "top_over_the_free_atom_eV": {"r²SCAN+rVV10": -7.32, "HSE06+rVV10": -7.38, "rev-vdW-DF2": -7.47, "RPBE": -6.08}, "deepest_minimum_over_the_solid_metal_eV": {"r²SCAN+rVV10": -2.26}, "top_over_the_solid_metal_eV": {"r²SCAN+rVV10": 0.26}, "deepest_minimum_over_an_adatom_on_the_perfect_sheet_eV": {"r²SCAN+rVV10": -8.48, "HSE06+rVV10": -8.63, "rev-vdW-DF2": -8.4, "RPBE": -8.22}, "top_over_an_adatom_on_the_perfect_sheet_eV": {"r²SCAN+rVV10": -5.97, "HSE06+rVV10": -6.03, "rev-vdW-DF2": -5.82, "RPBE": -5.31}}, "agreement": {"barrier_from_above": "The 4 functionals span 0.40 eV (16% of r²SCAN+rVV10's value), and agree on the sign.", "binding_energy": "The 4 functionals span 1.06 eV (11% of r²SCAN+rVV10's value), and agree on the sign.", "top_over_the_free_atom": "The 4 functionals span 1.39 eV (19% of r²SCAN+rVV10's value), and agree on the sign."}, "rates": {"about": "log₁₀ of the passages a second of an atom at the upper landing, by Arrhenius's law with an assumed, and not calculated, attempt frequency of 10¹³ per second. It leaves out getting away on the far side, and the atom's leaving by easier ways.", "at_100_C": {"r²SCAN+rVV10": -20.9, "HSE06+rVV10": -22.1, "rev-vdW-DF2": -21.8, "RPBE": -26.3, "spread_in_decades": 5.4}, "at_400_C": {"r²SCAN+rVV10": -5.8, "HSE06+rVV10": -6.5, "rev-vdW-DF2": -6.3, "RPBE": -8.8, "spread_in_decades": 3.0}}, "landing_from_above": {"height_A": 1.13, "nearest_neighbours_A": {"C": [1.88, 1.88, 1.88]}, "guest_hirshfeld_moment_muB": 0.44, "guest_bader_charge_e": 0.46, "largest_move_of_a_sheet_atom_A": 0.39, "cell_moment_muB": {"r²SCAN+rVV10": 1.0, "HSE06+rVV10": 1.0, "rev-vdW-DF2": 1.0, "RPBE": 1.0}, "work_function_of_the_upper_face_eV": 4.18}, "top_of_the_path": {"height_A": -0.0, "nearest_neighbours_A": {"C": [1.77, 1.78, 1.78]}, "guest_hirshfeld_moment_muB": 0.0, "guest_bader_charge_e": 0.39, "largest_move_of_a_sheet_atom_A": 0.27, "cell_moment_muB": {"r²SCAN+rVV10": 0.0, "HSE06+rVV10": 0.0, "rev-vdW-DF2": 0.0, "RPBE": 0.0}, "work_function_of_the_upper_face_eV": 4.79, "energy_of_bending_the_sheet_alone_eV": 1.33}, "path": {"about": "From above to below, in r²SCAN+rVV10, without the finer mesh. Energies count from the landing from above, and the images' include the smearing's entropy.", "steps": [{"minimum_eV": 0.0, "height_A": 1.13, "nearest_neighbours_A": {"C": [1.88, 1.88, 1.88]}}, {"hop": "climbed", "top_eV": 2.53, "images_height_A": [1.13, 0.94, -0.0, -0.94, -1.13], "images_eV": [0.0, 0.32, 2.53, 0.32, 0.0], "images_cell_moment_muB": [1.0, 1.0, 0.0, 1.0, 1.0]}, {"minimum_eV": 0.0, "height_A": -1.13, "nearest_neighbours_A": {"C": [1.88, 1.88, 1.88]}}], "crosses_this_far_from_the_axis_A": 0.0}, "structures": {"about": "Cartesian positions in Å, from r²SCAN+rVV10, of the guest and of 24 of the sheet's atoms about its way.", "cell": [[15.023, 0.0, 0.0], [-7.512, 13.01, 0.0], [0.0, 0.0, 14.0]], "empty": ["C 1.31 -0.76 0.00", "C -1.23 2.18 0.00", "C 0.05 1.59 0.00", "C -1.24 3.63 0.00", "C 1.23 -2.16 0.00", "C 2.50 -2.89 0.00", "C 2.49 0.01 0.00", "C 3.75 -0.72 0.00", "C 1.28 2.21 0.00", "C 2.52 1.47 0.00", "C 0.01 4.36 0.00", "C 1.27 3.66 0.00", "C 3.75 -2.16 0.00", "C 3.76 2.17 0.00", "C -3.77 -0.74 0.00", "C -3.77 -2.18 0.00", "C -2.53 -2.93 0.00", "C -2.50 -0.02 0.00", "C -1.35 -0.83 0.00", "C -3.74 2.16 0.00", "C -2.49 1.44 0.00", "C 0.00 -4.34 0.00", "C -1.28 -2.21 0.00", "C -0.01 -2.92 0.00"], "landing_from_above": ["Ir 0.00 0.00 1.33", "C 1.41 -0.81 0.38", "C -1.27 2.23 0.16", "C 0.00 1.62 0.38", "C -1.26 3.65 0.01", "C 1.29 -2.22 0.16", "C 2.53 -2.92 0.01", "C 2.56 -0.01 0.16", "C 3.79 -0.73 0.01", "C 1.27 2.23 0.16", "C 2.52 1.46 0.12", "C 0.00 4.36 -0.01", "C 1.26 3.65 0.01", "C 3.78 -2.18 -0.01", "C 3.76 2.17 0.01", "C -3.80 -0.73 0.01", "C -3.78 -2.18 -0.01", "C -2.53 -2.92 0.01", "C -2.56 -0.01 0.16", "C -1.41 -0.81 0.38", "C -3.76 2.17 0.01", "C -2.52 1.46 0.13", "C 0.00 -4.34 0.01", "C -1.29 -2.22 0.16", "C 0.00 -2.91 0.13"], "top_of_the_path": ["Ir 0.01 0.00 0.00", "C 1.54 -0.89 0.00", "C -1.31 2.29 0.00", "C 0.00 1.78 0.00", "C -1.28 3.70 0.00", "C 1.33 -2.28 0.00", "C 2.56 -2.96 0.00", "C 2.64 -0.01 0.00", "C 3.85 -0.74 0.00", "C 1.31 2.29 0.00", "C 2.54 1.47 0.00", "C 0.00 4.39 0.00", "C 1.28 3.70 0.00", "C 3.80 -2.20 0.00", "C 3.77 2.18 0.00", "C -3.85 -0.74 0.00", "C -3.80 -2.19 0.00", "C -2.56 -2.96 0.00", "C -2.63 -0.01 0.00", "C -1.54 -0.89 0.00", "C -3.77 2.18 0.00", "C -2.54 1.47 0.00", "C 0.00 -4.36 0.00", "C -1.33 -2.28 0.00", "C 0.00 -2.93 0.00"]}, "notes_on_the_results": {"doubts": ["The program couldn't confirm that the top is a first-order saddle."]}, "run_times": ["relaxation with r²SCAN+rVV10 in our DFT code (2 atoms): 4 s on 8 vCPUs (AMD EPYC).", "starting structures, relaxed by the learned potential PET-MAD-S 1.6 (71 atoms): 61 s on 4 vCPUs (AMD EPYC).", "r²SCAN+rVV10 relaxations in our DFT code, with searches for lower electronic states, 17 runs (71 to 72 atoms): 140 to 906 s each on 16 vCPUs (AMD EPYC, Intel Xeon).", "a search for resting places and paths, by the learned potential PET-MAD-S 1.6 (72 atoms): 283 s on 8 vCPUs (Intel Xeon).", "r²SCAN+rVV10 climbing elastic band in our DFT code, with a search for lower electronic states at its top (72 atoms): 915 s on 16 vCPUs (AMD EPYC).", "single points in our DFT code, with searches for lower electronic states, by r²SCAN+rVV10, rev-vdW-DF2, RPBE, 4 runs (1 to 72 atoms): 139 to 642 s each on 16 vCPUs (AMD EPYC).", "HSE06+rVV10 single point in our DFT code, started from r²SCAN+rVV10's, with searches for lower electronic states, 4 runs (1 to 72 atoms): 31 to 34 s each on one H200.", "single points in our DFT code, with searches for lower electronic states, by r²SCAN+rVV10 (71 atoms): 256 s on 16 vCPUs (AMD EPYC).", "r²SCAN+rVV10 relaxation of the solid metal in our DFT code (1 atoms): 9 s on 8 vCPUs (AMD EPYC)."]}